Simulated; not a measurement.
{"formula": "In2MoO6", "space_group": "P4_2/mnm", "property": "Bader charges", "method": {"name": "r²SCAN, with Bader's analysis of the density", "program": "our DFT code", "known_error": "In our tests on over 100 crystals, our DFT code's and VASP's mean charges of an element differed by 0.01 e in the median, and by about 0.3 e at most, in perchlorates, where our DFT code's match a calculation with all the electrons."}, "notes": ["A Bader charge is not an oxidation state: in a salt it's usually smaller, and in an alloy it also counts how the atoms share the space.", "Our own script averages the atoms' charges, and gives any maximum of the density on a bond between two like atoms of a non-metal or metalloid to those atoms.", "The remaining notes are on the crystal's structure and ground state.", "The gap in r²SCAN is typically 20 to 30% too narrow, by our tests."], "values": {"mean_charges_e": {"In": 2.04, "Mo": 2.94, "O": -1.17}, "mean_basin_volumes_Å3": {"In": 11.5, "Mo": 8.4, "O": 13.2}}, "structure": {"cell": {"a": 4.815, "c": 9.549}, "sites": [["In", "4e", 0, 0, 0.3354], ["Mo", "2a", 0, 0, 0], ["O", "4f", 0.2827, 0.2827, 0], ["O", "8j", 0.3118, 0.3118, 0.3505]], "relaxed_in": "r²SCAN", "starting_structure": "a calculated one from the Alexandria database"}, "ground_state": {"method": "r²SCAN", "program": "our DFT code", "energy_above_hull_meV_per_atom": 79, "magnetic_order": "none"}, "run_times": {"this_property": ["Our DFT code, r²SCAN single point with Bader charges (18 atoms, 192 k-points): 21 s on 4 vCPUs (AMD EPYC)."]}}